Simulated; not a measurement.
{"formula": "Zn4SeS3", "space_group": "P-43m", "property": "Pockels effect", "method": {"name": "r²SCAN perturbation theory for χ⁽²⁾, the Raman tensors, the Born charges and the vibrations at Γ, in a clamped cell at 0 K and at low optical frequency", "program": "The DFT code, with our own scripts for combining those by Veithen, Gonze and Ghosez's formula", "known_error": "In our tests on ten bulk crystals with gaps over 1.5 eV in r²SCAN, a main entry was typically 16% from the measured one and 0.6 to 1.3 times it, but three or four times off against films of AlN and GaN, and other entries were rougher."}, "notes": ["r is in Voigt's notation, with x, y and z along a, b and c. Symmetry gives the entries that aren't listed, and all change sign in the inverted crystal.", "Each largest value is over all polarisations of the light and directions of the field. The field's sense, which isn't given, is the one that makes r positive, and its parts' signs follow that.", "A field E changes the refractive index n by −n³rE/2.", "A direction in square brackets is a lattice vector's.", "The remaining notes are on the crystal's structure and ground state.", "The gap in r²SCAN is typically 20 to 30% too narrow, by our tests."], "values": {"largest_r_pm_per_V": 2.23, "largest_n3r_pm_per_V": 30.1, "largest_n3r_over_the_permittivity_along_the_field_pm_per_V": 3.42, "of_the_largest_r": {"light_polarised": "along [111]", "field": "along [111]", "electrons_part_pm_per_V": 1.76, "ions_part_pm_per_V": 0.47, "clamped_permittivity_along_the_field": 8.79, "vibrations_that_give_most": [{"frequency_cm-1": 278, "part_pm_per_V": 0.35, "kinetic_energy": "73% on S and 24% on Zn"}, {"frequency_cm-1": 220, "part_pm_per_V": 0.11, "kinetic_energy": "59% on Se and 40% on Zn"}]}, "r_pm_per_V": {"r41": 1.93}, "electrons_parts_pm_per_V": {"r41": 1.52}, "ions_parts_pm_per_V": {"r41": 0.41}, "refractive_index": 2.38}, "structure": {"cell": {"a": 5.459}, "sites": [["Zn", "4e", 0.2563, 0.2563, 0.2563], ["Se", "1a", 0, 0, 0], ["S", "3c", 0, 0.5, 0.5]], "relaxed_in": "r²SCAN", "starting_structure": "an ordered model of a disordered alloy, made by putting other elements into a structure from the Materials Project or the Crystallography Open Database and relaxing it with the learned potential PET-OMat"}, "ground_state": {"method": "r²SCAN", "program": "dft", "energy_above_hull_meV_per_atom": 8, "magnetic_order": "none"}, "notes_on_the_results": {"notes": ["The electrons' response keeps r²SCAN's own gap, which is about 2.4 eV on its k-mesh, though a mesh can miss the band edges. The cell is clamped, as above its acoustic resonances, so the part that a piezoelectric strain adds is left out.", "The product n³r is largest for about the same light and field as r.", "The ratio of n³r to the clamped permittivity along the field is largest for about the same light and field as r."]}, "run_times": {"this_property": ["r²SCAN DFPT Raman tensors and χ⁽²⁾ with their ground state (8 atoms, 5×5×5 k-mesh, 6×6×6 k-mesh for the density and further k-points of its own for the field's response): 49 s on 16 vCPUs (AMD EPYC).", "r²SCAN DFPT Γ-point phonons, permittivity and Born charges with their ground state (8 atoms, 5×5×5 k-mesh, 5×5×5 k-mesh for the density and further k-points of its own for the field's response): 19 s on 16 vCPUs (AMD EPYC).", "Together these used 18 vCPU-minutes."]}}